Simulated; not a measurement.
{"fragment": "CH3C(CH3)CH3", "formula": "C4H9", "face": "Ru(10-11)", "about": "Part of a network of reactions for the thermal atomic layer deposition of Ru on itself. The slab was cut from the crystal at rev-vdW-DF2's lattice (a = 2.711, c = 4.276 Å), and is 6.5 Å thick, with its lowest 50% of atoms held. In rev-vdW-DF2 its surface energy is 10% above that of the lowest face that was tried, (0001). In rev-vdW-DF2's tests of this slab with Cl, CO and an adatom, a finer k-mesh than the energies' moved an energy of adsorption by up to 0.02 eV (1.0%), a wider cell (where the site was the same) by 0.008 eV (0.4%), and more held layers by 0.09 eV (4.8%), where the percentages are of those energies' mean size.", "method": "Plane-wave PAW DFT. rev-vdW-DF2 made the structures and vibrations, from starts that learned potentials proposed, and r²SCAN+rVV10, optB88-vdW and RPBE are single points on those structures. optB88-vdW is close kin to rev-vdW-DF2, so their agreement shows little, and RPBE has no dispersion, so it binds large fragments too weakly. A star marks what is adsorbed. Each fragment is alone in its cell on a clean face, where a film that grows is crowded and rough. Energies are electronic, with no zero-point energy unless they say so. The slab is Ru56, with its lowest 28 atoms held, in a cell of 0.93 nm² by 22.5 Å, with a dipole correction. Its k-mesh is 2×2 shifted for structures and 3×3 for energies, which are extrapolated from a Gaussian smearing of 0.2 eV. Each energy had a search for lower electronic states. rev-vdW-DF2's also tested for a magnet, and the other methods have spin only where it found one. Free molecules and solids were relaxed in rev-vdW-DF2 too, in cells and meshes of their own, and each method has one cutoff for them and the slab. Atoms count as bonded within 1.22 times the sum of their covalent radii plus 0.1 Å, and hollows of different stacking aren't told apart. Wavenumbers are with the slab held still, so by the reduced mass the stretch of a bond to one of its atoms is too low, by up to about half where that atom is much the lighter.", "search": "The learned potential PET-MAD relaxed 112 starts, which were made by docking it at random sites. It then tried 64 changes to the lowest. Another learned potential relaxed 144 more starts. DFT relaxed 5 of the proposed structures.", "known_errors": ["Against 9 binding energies of H, O and small molecules on Ru, Rh and Ir, derived from measurements, the mean absolute error was 0.33 eV (29% of the mean size) in rev-vdW-DF2, 0.49 (43%) in r²SCAN+rVV10, 0.33 (29%) in optB88-vdW and 0.29 (25%) in RPBE. In rev-vdW-DF2, all of them were too strong. RPBE's error is mostly that of NH₃ and two alkanes, which it binds too weakly or not at all. In rev-vdW-DF2, 7 differences between them of over 0.2 eV (0.61 on average) were 25% off, and 100% had the right sign. So rev-vdW-DF2 missed our pass mark (0.2 eV and 25%, with differences under 50% off and 85% right in sign). Trends between faces are barely tested. No measured case had a halogen, a precursor or a large ligand, or was on Mo or a compound.", "A random 75 early fragments were searched again, about three times as hard and from another seed. In rev-vdW-DF2 that found a state over 0.1 eV lower (3% of a mean formation energy) in 6 of them, by at most 0.8 eV. The larger ones among them had had about 50 to 65 starts on PET-MAD, where later ones have 112."], "first_starts_that_became_something_else_on_PET-MAD": {"CH3C(CH2)CH3* + H*": 2}, "formation_energy_eV": {"reaction": "4 CH4(g) → CH3C(CH3)CH3* + 3.5 H2(g)", "rev-vdW-DF2": 1.91, "r²SCAN+rVV10": 2.0, "optB88-vdW": 1.9, "RPBE": 3.58, "range": "1.68 eV, 72% of their mean size (0.10 eV without RPBE)", "signs": "agree"}, "in_rev-vdW-DF2": {"bonded": "C to 1 Ru", "bonds_to_the_slab_Å": {"C5–Ru(s)": [2.16]}, "own_bonds_Å": {"C1–C5": 1.52, "C5–C6": 1.53, "C5–C10": 1.52}, "bader_charge_e": -0.18, "bader_charges_e": {"C1": -0.02, "C5": -0.11, "C6": 0.01, "C10": -0.01}, "work_function_eV": {"clean": 5.2, "with_it": 4.47}, "d_band_centre_of_the_bonded_atoms_when_clean_eV": -1.37, "largest_move_of_a_slab_atom_Å": 0.1, "wavenumbers_cm-1": "58 68 85 187 197 228 274 340 365 368 403 482 771 882 896 912 953 965 1073 1150 1176 1302 1318 1341 1355 1376 1414 1419 1430 1476 2527 2597 2851 2855 2859 2933 2938 2994 3010", "poses_and_their_eV_above_it_on_the_structures_mesh": [["C to 1 Ru", 0.0], ["C to 1 Ru (×2); H to 1 Ru", 0.01], ["C to 1 Ru", 0.04]], "structure_Å": "C1 0.00 0.00 2.56; H2 1.09 0.03 2.44; H3 -0.47 0.89 2.03; H4 -0.24 0.26 3.62; C5 -0.61 -1.34 2.18; C6 0.07 -2.47 2.95; H7 -0.06 -2.31 4.04; H8 -0.36 -3.45 2.71; H9 1.15 -2.51 2.75; C10 -2.10 -1.32 2.47; H11 -2.31 -1.03 3.52; H12 -2.66 -0.54 1.87; H13 -2.59 -2.30 2.29; Ru(s) -0.23 -1.75 0.09"}, "run_times": ["a search for a fragment's poses with the learned potential PET-MAD (69 atoms): 361 s on 16 vCPUs (AMD EPYC).", "relaxations with a learned potential, and not DFT (69 atoms): 17 s on one shared H100.", "rev-vdW-DF2 relaxation of a slab, 6 runs (56 to 69 atoms): 27 to 341 s each on 16 vCPUs (AMD EPYC, Intel Xeon).", "rev-vdW-DF2 single point on a slab, with a search for lower electronic states, 4 runs (56 to 69 atoms): 19 to 541 s each on 16 vCPUs (AMD EPYC, Intel Xeon).", "r²SCAN+rVV10 single point on a slab, with a search for lower electronic states, 2 runs (56 to 69 atoms): 130 to 134 s each on 16 vCPUs (AMD EPYC).", "optB88-vdW single point on a slab, with a search for lower electronic states, 2 runs (56 to 69 atoms): 45 to 123 s each on 16 vCPUs (AMD EPYC, Intel Xeon).", "RPBE single point on a slab, with a search for lower electronic states, 2 runs (56 to 69 atoms): 28 to 65 s each on 16 vCPUs (AMD EPYC, Intel Xeon).", "rev-vdW-DF2 force constants of an adsorbate by finite differences in the DFT code, 3 runs (69 atoms): 237 to 400 s each on 16 vCPUs (AMD EPYC)."]}